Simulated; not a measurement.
{"film": "amorphous Ga–Zn oxide (Ga:Zn = 2:1)", "defect": "one added H", "method": "Plane-wave PAW DFT in VASP 6.6.1, with the potentials In_d, Ga_d_GW, Zn, O and H, at 450 eV, in a periodic amorphous cell of about 72 metal atoms, made self-consistent at the one k-point (¼, ¼, ¼). Each run begins with a rough one in PBEsol, which in a charged cell gives a BRMIX warning, as it starts from neutral atoms. Every run is a single point at a structure that r²SCAN relaxed in our DFT code, in a cell that a learned potential had quenched. A defect's structure is a minimum from a search about one site. It needn't be the lowest there, nor its charge the stable one. The cell has one defect for about 100 O, and a uniform background cancels any charge. Its O are matched to the perfect film's by the least movement, which also names any vacant site, and a distance from the defect is from the nearest of that site and its H. r²SCAN and LAK are meta-GGAs, and HSE06 is a screened hybrid. A shift is a core electron's binding energy, as XPS sees it, less its element's mean in the perfect cell. An initial-state shift has no hole, and is that of the depth of r²SCAN's 1s level, for the metals too. A shift with the hole comes from the cost in total energy of taking an electron from one atom's O 1s, In 3d, Ga 2p or Zn 2p shell and out of the cell, while the valence electrons relax, without spin, and the atoms and the other core electrons are held. That cost less the 1s level's depth is set against its mean over eight O, or two atoms of that metal, drawn at random from the perfect cell, and the difference is added to the initial-state shift. A defect's cell is aligned with the perfect one on the levels of the half of the atoms that lie furthest from the defect. The atoms described are any hydroxyl's O, the nearest metal to any H on metal and, where electrons are trapped, the nearby metal or pair of metals whose spheres gain most s electrons in r²SCAN. Beside an H, those must also match the metals that hold the electrons in our DFT code. If that leaves no O or no metal, the most changed one is added, which is that within 4 Å whose 1s level the defect moves most, up or down. In, Ga and Zn count as bonded to O within 2.65, 2.35 and 2.5 Å, and to H within 2.45, 2.2 and 2.25, and H to O within 1.3.", "film's_making": "The film is modelled by 8 cubic, periodic and stoichiometric cells of 168 atoms, with no surface and no hydrogen of their own. A learned potential cooled each from a melt, at 10 K/ps from 1,900 to 700 K, at no pressure. r²SCAN relaxed the cells to zero pressure, though a cube keeps a shear stress of about 1 GPa, and aged them: it put a vacancy (neutral, and +2) or a proton at each O, or a hydride beside each metal atom, relaxed, undid that and relaxed again, and kept any form that was over 0.04 eV lower with no O–O or metal–metal bond. A wider search can still find lower ones. A sputtered or ALD film isn't made so, and its structure may differ.", "known_errors": "An initial-state shift can have the wrong sign beside a defect: in our first 450 or so defects, r²SCAN's hole added 0.4 to 1.0 eV at a hydroxyl, and took 0.3 to 1.0 eV from a metal with trapped electrons, 0.2 ± 0.1 from a hydride's metal and 0.1 ± 0.2 from an O beside a vacancy. Beside a charged defect that was alone, with no free carriers, the shifts would be roughly 0.2 eV higher for each positive charge and lower for each negative one, which can be 100% of them, and that isn't added. The few drawn atoms leave the zero of the shifts with a hole unsure by about 0.04 eV, or 8% of a shift of 0.5 eV. In five defects' cells, a cutoff of 600 eV or four k-points moved r²SCAN's shifts by at most 0.01 eV, or 2% of their mean size. Between gases, such shifts were within about 5% of those of PySCF with all electrons, though each metal had only two or three gases. No larger cell was tried, and no second code has repeated a film.", "lab_check": "Against hydroxyls' measured O 1s shifts in eight crystalline hydroxides and oxyhydroxides, r²SCAN's were 14% (0.16 eV) off on average, mostly too small, which passes our bar of 25%. LAK's and HSE06's were 12% off. In amorphous InGaZnO₄, ZnGa₂O₄ and ZnAl₂O₄, seven separations of O 1s from a metal's line, less the same in that metal's own oxide, were 92% (0.23 eV) off in r²SCAN, which misses that bar, though the sources themselves scatter by 0.1 to 0.3 eV. The shifts of metal–metal bonds in GaSe and InSe had the right sign and were 33% too small, but are too few for a test. No shift at a vacancy or a hydride was checked.", "series": "XPS shifts: added H atoms in amorphous Ga–Zn oxide (Ga:Zn = 2:1)", "cell": {"name": "cell 6, site 79", "atoms_with_no_defect": "Ga48 Zn24 O96", "side_Å": 12.84, "film's_density_g/cm³": 5.08}, "charge": "+1", "hydrogen_is": "a hydroxyl", "atoms_within_4_Å_of_the_defect_or_described_below,_by_their_numbers_in_this_cell,_xyz_in_Å": "H 168: 0.00 0.00 0.00; O 121: -0.74 -0.33 -0.55; O 79: 0.82 1.59 1.19; Ga 6: -0.50 -2.23 -0.82; Zn 49: -2.32 0.31 0.76; Zn 68: -0.85 0.71 -2.38; O 91: 2.49 -1.05 0.38; Ga 40: 2.52 0.75 0.86; O 136: -1.42 0.00 2.50; O 157: 0.39 -2.89 0.56; Ga 35: -0.09 1.20 2.90; O 137: -2.21 2.26 0.71; O 106: 3.26 0.96 -0.90; O 155: 0.76 1.47 -3.10; O 109: 0.26 -2.59 -2.45; O 73: -1.98 2.23 -2.09; Ga 24: 1.08 3.41 0.72; O 165: -1.93 -0.72 -3.08; Zn 53: 2.31 -2.95 0.81; Ga 42: 3.61 -0.90 -1.07; O 139: -2.22 -2.98 -1.07; Ga 8: -1.77 3.41 -0.70; O 152: -3.70 -1.01 0.81", "atoms": [{"line": "O 1s of atom 121", "is": "a hydroxyl's O", "neighbours_(and_how_many_O_each_metal_has)": "Ga at 1.94 Å (4 O), Zn at 2.11 Å (4 O), Zn at 2.14 Å (4 O); H at 0.974 Å", "from_the_defect_Å": 0.97, "in_the_perfect_film": "Ga at 1.81 Å (4 O), Zn at 1.93 Å (4 O), Zn at 1.93 Å (4 O)", "moved_from_there_Å": 0.05, "initial-state_shift_in_r²SCAN_eV": 1.84, "of_which_the_change_from_the_perfect_film_eV": 2.26, "shift_with_the_hole_eV": {"r²SCAN": 2.39, "LAK": 2.5, "HSE06": 2.45}}, {"line": "Zn 2p of atom 49", "is": "the most changed metal within 4 Å", "neighbours": "O at 1.91, 1.96, 1.98 and 2.14 Å; nearest metal Ga at 3.17 Å", "from_the_defect_Å": 2.46, "in_the_perfect_film": "O at 1.93, 1.98, 1.99 and 2.02 Å; nearest metal Ga at 3.16 Å", "moved_from_there_Å": 0.23, "initial-state_shift_in_r²SCAN_eV": 0.52, "of_which_the_change_from_the_perfect_film_eV": 0.76, "shift_with_the_hole_eV": {"r²SCAN": 0.59, "LAK": 0.63, "HSE06": 0.64}}], "other_atoms_within_4_Å": {"columns": "the atom (and its neighbours), its distance from the defect in Å, its initial-state shift in r²SCAN, and the change in that from the perfect film, in eV", "rows": ["O 79 (Ga3) 2.15 1.09 0.28", "Ga 6 (4 O) 2.43 0.49 0.74", "Zn 68 (4 O) 2.62 0.45 0.66", "O 91 (Ga2Zn) 2.73 -0.02 0.13", "Ga 40 (4 O) 2.77 0.48 0.06", "O 136 (Ga2Zn) 2.87 0.31 0.20", "O 157 (GaZn2) 2.97 -0.13 0.29", "Ga 35 (4 O) 3.14 0.47 0.17", "O 137 (Ga2Zn) 3.24 0.37 0.25", "O 106 (Ga3) 3.51 0.41 0.03", "O 155 (Ga2Zn) 3.51 0.50 0.23", "O 109 (Ga3) 3.58 0.37 0.26", "O 73 (Ga2Zn) 3.64 0.28 0.20", "Ga 24 (4 O) 3.65 0.42 0.15", "O 165 (Ga2Zn) 3.71 0.25 0.39", "Zn 53 (4 O) 3.83 -0.31 0.11", "Ga 42 (4 O) 3.87 0.21 0.03", "O 139 (Ga3) 3.87 0.97 0.34", "Ga 8 (4 O) 3.90 0.08 0.12", "O 152 (GaZn2) 3.92 -0.09 0.25"]}, "initial-state_shifts_in_r²SCAN_of_the_cell's_95_O_other_than_a_hydroxyl's": {"mean_change_from_the_perfect_film_of_the_12_within_4_Å_eV": 0.24, "greatest_eV": {"here": 1.09, "at_the_same_sites_in_the_perfect_film": 0.83}, "number_over_+0.8_eV": {"here": 4, "at_the_same_sites_in_the_perfect_film": 2}}, "rough_addition_to_the_shifts_beside_the_defect_if_it_were_alone,_with_no_background_or_free_carriers,_as_a_point_charge_in_the_film's_calculated_static_permittivity_eV": 0.25, "mean_seconds_for_one_hole_on_16_vCPUs,_with_the_last_two_starting_from_r²SCAN's_orbitals": {"the start in PBEsol": 369, "r²SCAN": 422, "LAK": 488, "HSE06": 3272}, "run_times": ["r²SCAN ground state, with core levels and field gradients, in VASP, 2 runs (168 to 169 atoms): 411 to 552 s each on 16 vCPUs (Intel Xeon).", "single points with a core hole in r²SCAN, then LAK, then HSE06, in VASP, 2 runs (169 atoms): 3,175 to 5,930 s each on 16 vCPUs (AMD EPYC, Intel Xeon).", "LAK ground state, with core levels and field gradients, in VASP (169 atoms): 760 s on 16 vCPUs (Intel Xeon).", "HSE06 ground state, with core levels and field gradients, in VASP (169 atoms): 3,897 s on 16 vCPUs (AMD EPYC)."]}